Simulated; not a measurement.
{"formula": "Fe3Sn2", "space_group": "R-3m", "property": "the elastic constants, and the bulk, shear and Young's moduli, in a hybrid", "method": {"name": "small strains in a hybrid, starting from the crystal as relaxed in B3LYP", "program": "dft", "run_in": "B3LYP", "as_run": ["There are no elastic constants in B3LYP. A strained cell's energy doesn't fit a stress that is linear in the strain, as happens near an instability. That was in r²SCAN at B3LYP's lattice, where the cells are first relaxed, so none was run in B3LYP."], "in_general": "The crystal is strained slightly along each independent direction, in the hybrid that relaxed it and its own magnetic order. Each cell's atoms are relaxed on a coarse k-mesh, and r²SCAN's change of stress on a fine one corrects for that, except in a magnetic or correlated insulator, or where a strain nearly closes r²SCAN's gap. The moduli are Hill's means at 0 K. The DFT code relaxes the crystal and each strained cell's atoms, and gives the stresses. Our own scripts combine them and fit the constants."}, "values": {"bulk_modulus_in_GPa": null, "shear_modulus_in_GPa": null, "Young's_modulus_in_GPa": null}, "structure": {"cell": {"a": 5.463, "c": 21.031}, "sites": [["Fe", "18h", 0.1576, 0.8424, 0.4447], ["Sn", "6c", 0, 0, 0.1075], ["Sn", "6c", 0, 0, 0.3305]], "relaxed_in": "B3LYP", "starting_structure": "a calculated one from the Materials Project"}, "notes_on_the_results": {"notes": ["There are no elastic constants in B3LYP. A strained cell's energy doesn't fit a stress that is linear in the strain, as happens near an instability. That was in r²SCAN at B3LYP's lattice, where the cells are first relaxed, so none was run in B3LYP."]}, "run_times": {"this_calculation": ["r²SCAN relaxation in a fixed cell for the elastic constants, 5 runs (10 atoms, 11×11×11 k-mesh, spin-polarised): from 3.4 min (6 steps) to 23 min (11 steps) on 16 vCPUs, summing to 56 min."]}}